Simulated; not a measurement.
{"material": "amorphous SiO₂/largely crystalline HfO₂ with an oxide layer of 75% Cs and 25% Mg", "family": "dipole layers between amorphous silica and largely crystalline hafnia", "design": {"dopant": "Cs", "codopant": "Mg", "share": 25}, "added_cations_1e14_per_cm2": {"Cs": 5.44, "Mg": 1.81}, "method": "Learned potentials made this structure. NEP89 quenched the two films, and PET-MAD relaxed them, and then, with every mass set to 25 u, melted the middle of the stack at 5000 K, held it at 3200 K for 4.5 ps, cooled it to 1400 K in 9 ps and then to 100 K, and relaxed it. r²SCAN at 500 eV (PAW, Γ point, dipole correction) then relaxed it for up to 12 steps, towards 0.12 eV/Å. Atoms tagged 0 stayed where the potentials put them, and those tagged 2 moved as one body. The undoped stacks' and crystalline oxides' values were calculated beforehand in the DFT code, with the same PAW files. A threshold shift is the vacuum step of a blank, which is the same stack with a layer of HfO₂, less this stack's.", "check_against_measurements": "This method missed its check: for six elements, differences between mean shifts were 0.32 V off, where 0.25 was allowed and predicting no change gives 0.44. That supports a large change's direction, and not its size. The other quantities are unchecked. No measured shift was compared for Cs.", "limits": "There is no silicon channel, gate metal or fixed charge, and the layer was put at the interface by hand. The potentials have no explicit long-range electrostatics. PET-MAD's energies favour large dipoles more than r²SCAN's do, so it probably exaggerates differences between layers. The slab's free faces can set its gap. The melt's height is fixed by an assumed volume for each oxide, which the added thickness mostly repeats.", "note": "This is one small glass. Its step scatters from glass to glass by 0.6 to 1.2 V, depending on the layer, so only the mean of many is a prediction. A state's shares are as the DFT code divides it among the atoms, and another division would give other shares.", "zero_of_the_shifts": "The blank only adds HfO₂ to HfO₂, which should shift nothing, yet its vacuum step lies 0.26 ± 0.05 V from that of the stack with no layer, for an unknown cause. So the zero of these shifts is unsure by about that much, and those from the blank were mostly more negative than the measured ones.", "threshold_shift_of_all_cells_V": {"mean": -1.752, "standard_error": 0.116, "cells": 122, "mean_from_the_stack_with_no_layer": -1.481}, "r2SCAN": {"vacuum_step_hafnia_less_silica_eV": 0.349, "slab_gap_eV": 3.405, "highest_filled_state_shares": {"O": 0.93, "Si": 0.05, "Hf": 0.0, "Cs": 0.02, "Mg": 0.0}, "lowest_empty_state_shares": {"O": 0.64, "Si": 0.32, "Hf": 0.0, "Cs": 0.03, "Mg": 0.01}, "threshold_shift_V": -1.451, "largest_force_left_eV_per_angstrom": 0.322, "dopants": {"Cs": {"effective_coordination_number": 5.94, "oxygen_bond_angstrom": 3.06, "share_of_its_oxygens_on_Si": 0.61, "share_of_its_oxygens_on_Hf": 0.61}, "Mg": {"effective_coordination_number": 4.07, "oxygen_bond_angstrom": 1.978, "share_of_its_oxygens_on_Si": 0.33, "share_of_its_oxygens_on_Hf": 0.67}}, "Si_O_Si_bridges": 42, "oxygens_on_one_Si": 12, "O_O_bonds": 0}, "structure_from_the_learned_potentials": {"cell_angstrom": [10.5, 10.5, 30.0], "elements": "O Si O Si O O Si Si O Si O Si O O O O Si O O O O Si Si O O O Si O O O O O Si O O O O Si O O O O Si O O Si Si Si O O O Si O O Si O O O O O O Si Si O O O O O Si Si Si Si O O O O O Hf O Hf O Hf O O O O Hf O O O Hf O O O Hf Hf O O O O O Hf O O O Hf O O O O O Hf Hf Hf Hf Hf Hf O O Hf O O O O Hf Hf O Hf O O Hf O Hf O O O O Hf Hf Hf O O O O Cs Mg Cs O O Cs O Mg Cs O Cs Cs O", "tags": "1100011110000011101010000110011010101000100101000000110010011111111111001212111211112212122112111112212212221221121221222122121222221111221212111111111111111", "positions_angstrom": [[2.554, 0.748, 16.353], [7.266, 3.772, 10.932], [5.775, 4.204, 5.603], [0.482, 7.724, 6.246], [7.397, 4.171, 7.612], [2.472, 3.239, 9.818], [5.612, 10.372, 10.865], [2.734, 0.287, 14.769], [3.946, 3.289, 13.447], [7.151, 4.893, 6.166], [1.87, 5.605, 8.481], [2.647, 4.184, 8.492], [4.549, 8.046, 6.504], [10.038, 4.964, 7.477], [6.972, 2.714, 9.712], [6.886, 5.257, 10.409], [6.168, 6.582, 9.932], [0.224, 9.252, 5.701], [7.393, 7.709, 9.882], [6.677, 8.81, 7.617], [2.878, 8.761, 10.88], [1.114, 0.074, 6.154], [10.056, 5.0, 5.846], [2.691, 8.866, 8.407], [0.391, 0.531, 7.522], [0.054, 5.286, 12.67], [0.459, 5.354, 14.321], [0.072, 7.45, 7.821], [1.223, 1.496, 5.373], [10.404, 5.523, 10.039], [2.466, 9.17, 14.723], [8.544, 4.627, 5.342], [2.965, 9.848, 9.702], [0.797, 4.043, 5.366], [0.611, 8.518, 12.868], [3.434, 2.932, 5.657], [7.005, 10.209, 10.0], [5.918, 7.465, 7.135], [4.088, 4.281, 7.756], [10.306, 6.548, 5.364], [3.312, 7.504, 12.995], [8.363, 1.619, 7.707], [0.286, 5.98, 8.502], [1.998, 0.637, 10.054], [2.669, 10.062, 6.207], [6.7, 3.306, 16.32], [9.507, 0.617, 8.33], [7.537, 9.067, 8.962], [5.611, 6.534, 8.427], [2.092, 7.518, 6.194], [8.942, 9.605, 8.434], [4.738, 3.371, 6.56], [0.761, 3.037, 11.425], [10.208, 1.562, 9.583], [7.131, 2.637, 8.097], [1.788, 3.089, 7.619], [6.794, 2.27, 15.074], [5.706, 2.26, 7.33], [6.842, 6.506, 6.198], [8.864, 3.783, 11.198], [4.479, 10.431, 9.683], [1.244, 2.098, 10.064], [4.069, 8.008, 11.682], [4.875, 6.825, 10.888], [1.152, 3.965, 14.651], [5.685, 1.074, 11.869], [5.305, 9.075, 11.833], [1.455, 6.64, 14.548], [1.836, 8.011, 13.693], [10.299, 4.464, 11.313], [1.808, 2.898, 5.982], [3.081, 8.616, 6.842], [9.334, 2.27, 19.553], [2.003, 9.046, 24.654], [6.904, 0.612, 18.778], [5.504, 9.044, 24.65], [9.608, 5.543, 15.197], [0.198, 6.436, 20.282], [8.967, 0.246, 21.05], [3.754, 2.646, 24.216], [5.379, 2.818, 17.155], [3.72, 6.575, 20.356], [9.203, 7.711, 20.414], [2.007, 5.608, 20.96], [3.756, 4.116, 22.826], [7.256, 4.115, 22.835], [5.497, 2.263, 13.456], [2.012, 6.603, 24.599], [3.681, 0.59, 18.835], [0.253, 4.119, 22.838], [7.253, 2.642, 24.221], [1.427, 7.726, 19.316], [5.496, 0.455, 20.961], [9.003, 6.602, 24.606], [5.484, 9.743, 19.226], [2.181, 9.537, 19.258], [4.174, 5.852, 18.663], [4.314, 3.281, 19.868], [1.699, 2.515, 20.389], [2.007, 3.794, 24.646], [7.258, 1.39, 22.635], [4.499, 0.978, 16.836], [3.762, 6.644, 22.64], [0.246, 1.393, 22.64], [7.011, 3.346, 20.047], [5.506, 5.233, 23.123], [0.251, 9.364, 22.841], [7.256, 6.642, 22.644], [3.903, 8.555, 19.912], [3.752, 9.364, 22.834], [9.002, 3.793, 24.654], [8.163, 5.812, 16.591], [0.246, 1.184, 20.445], [3.755, 7.895, 24.227], [3.533, 1.79, 20.563], [0.253, 7.898, 24.234], [9.004, 5.234, 23.13], [1.984, 10.432, 21.0], [5.505, 1.35, 24.586], [7.254, 7.894, 24.23], [3.752, 1.389, 22.635], [6.58, 4.855, 15.815], [7.256, 9.362, 22.836], [5.505, 6.6, 24.6], [7.39, 1.45, 20.463], [0.252, 2.646, 24.224], [7.372, 5.695, 18.685], [5.505, 10.478, 23.117], [0.256, 6.645, 22.649], [9.002, 9.045, 24.658], [2.002, 10.481, 23.123], [5.501, 3.792, 24.647], [7.451, 6.764, 20.514], [10.138, 5.406, 18.592], [7.619, 7.472, 16.033], [8.992, 5.18, 20.963], [2.002, 1.354, 24.591], [9.002, 10.482, 23.124], [8.681, 4.088, 19.185], [2.007, 5.235, 23.124], [4.373, 0.699, 14.713], [9.0, 1.351, 24.597], [0.645, 0.168, 18.76], [6.643, 8.278, 19.654], [8.886, 9.2, 17.866], [5.577, 4.534, 19.234], [8.137, 7.257, 13.111], [8.077, 3.466, 17.237], [5.545, 5.758, 20.965], [10.21, 1.791, 16.132], [6.601, 3.51, 12.334], [2.103, 2.959, 13.345], [9.726, 0.374, 12.435], [1.803, 1.1, 13.767], [4.598, 7.077, 15.953], [2.234, 4.095, 17.697], [5.192, 9.724, 17.215]]}, "structure_after_r2SCAN": {"cell_angstrom": [10.5, 10.5, 30.0], "elements": "O Si O Si O O Si Si O Si O Si O O O O Si O O O O Si Si O O O Si O O O O O Si O O O O Si O O O O Si O O Si Si Si O O O Si O O Si O O O O O O Si Si O O O O O Si Si Si Si O O O O O Hf O Hf O Hf O O O O Hf O O O Hf O O O Hf Hf O O O O O Hf O O O Hf O O O O O Hf Hf Hf Hf Hf Hf O O Hf O O O O Hf Hf O Hf O O Hf O Hf O O O O Hf Hf Hf O O O O Cs Mg Cs O O Cs O Mg Cs O Cs Cs O", "tags": "1100011110000011101010000110011010101000100101000000110010011111111111001212111211112212122112111112212212221221121221222122121222221111221212111111111111111", "positions_angstrom": [[2.302, 0.869, 16.19], [7.23, 3.748, 10.918], [5.775, 4.204, 5.603], [0.482, 7.724, 6.246], [7.397, 4.171, 7.612], [2.465, 3.237, 9.811], [5.6, 10.362, 10.84], [2.602, 0.318, 14.668], [3.81, 3.32, 13.205], [7.151, 4.893, 6.166], [1.87, 5.605, 8.481], [2.647, 4.184, 8.492], [4.549, 8.046, 6.504], [10.038, 4.964, 7.477], [6.937, 2.689, 9.698], [6.885, 5.228, 10.354], [6.185, 6.573, 9.924], [0.224, 9.252, 5.701], [7.41, 7.698, 9.86], [6.677, 8.81, 7.617], [2.902, 8.752, 10.871], [1.114, 0.074, 6.154], [10.056, 5.0, 5.846], [2.691, 8.866, 8.407], [0.391, 0.531, 7.522], [-0.054, 5.306, 12.627], [0.382, 5.357, 14.262], [0.072, 7.45, 7.821], [1.223, 1.496, 5.373], [10.376, 5.514, 10.013], [2.379, 9.182, 14.642], [8.544, 4.627, 5.342], [2.963, 9.843, 9.704], [0.797, 4.043, 5.366], [0.68, 8.404, 12.684], [3.434, 2.932, 5.657], [7.002, 10.208, 9.988], [5.918, 7.465, 7.135], [4.088, 4.281, 7.756], [10.306, 6.548, 5.364], [3.346, 7.472, 12.989], [8.363, 1.619, 7.707], [0.286, 5.98, 8.502], [2.004, 0.638, 10.041], [2.669, 10.062, 6.207], [6.446, 3.44, 16.14], [9.507, 0.617, 8.33], [7.537, 9.067, 8.962], [5.611, 6.534, 8.427], [2.092, 7.518, 6.194], [8.942, 9.605, 8.434], [4.738, 3.371, 6.56], [0.722, 3.05, 11.395], [10.208, 1.548, 9.577], [7.131, 2.637, 8.097], [1.788, 3.089, 7.619], [6.606, 2.31, 14.983], [5.706, 2.26, 7.33], [6.842, 6.506, 6.198], [8.829, 3.75, 11.148], [4.482, 10.408, 9.645], [1.235, 2.094, 10.079], [4.085, 7.992, 11.674], [4.897, 6.807, 10.887], [1.049, 3.943, 14.552], [5.628, 1.078, 11.818], [5.32, 9.063, 11.805], [1.41, 6.621, 14.496], [1.837, 7.971, 13.63], [10.246, 4.458, 11.288], [1.808, 2.898, 5.982], [3.081, 8.616, 6.842], [8.663, 2.265, 19.417], [1.367, 9.085, 24.451], [5.966, 0.849, 18.515], [4.867, 9.083, 24.447], [9.546, 5.53, 15.153], [-0.445, 6.56, 20.09], [8.301, 0.255, 20.826], [3.118, 2.686, 24.013], [5.052, 3.07, 16.92], [3.117, 6.563, 20.177], [8.528, 7.764, 20.226], [1.369, 5.683, 20.724], [3.12, 4.155, 22.622], [6.619, 4.154, 22.631], [5.332, 2.277, 13.376], [1.376, 6.642, 24.396], [3.076, 0.581, 18.666], [-0.383, 4.158, 22.635], [6.616, 2.681, 24.018], [0.657, 7.842, 19.017], [4.868, 0.428, 20.79], [8.366, 6.641, 24.403], [4.78, 9.701, 19.093], [1.515, 9.589, 18.995], [3.552, 5.836, 18.48], [3.744, 3.195, 19.569], [1.062, 2.542, 20.203], [1.371, 3.834, 24.443], [6.621, 1.429, 22.432], [4.241, 1.092, 16.864], [3.125, 6.684, 22.437], [-0.39, 1.432, 22.437], [6.404, 3.384, 19.918], [4.87, 5.273, 22.919], [-0.385, 9.404, 22.637], [6.62, 6.682, 22.44], [3.203, 8.531, 19.673], [3.116, 9.403, 22.63], [8.365, 3.833, 24.451], [8.12, 5.809, 16.558], [-0.391, 1.202, 20.26], [3.118, 7.935, 24.024], [2.886, 1.795, 20.365], [-0.383, 7.937, 24.031], [8.367, 5.274, 22.927], [1.33, 10.435, 20.771], [4.868, 1.39, 24.383], [6.617, 7.934, 24.027], [3.116, 1.429, 22.431], [6.52, 4.954, 15.548], [6.619, 9.401, 22.633], [4.869, 6.639, 24.397], [6.718, 1.472, 20.258], [-0.384, 2.686, 24.021], [6.76, 5.661, 18.524], [4.868, 10.517, 22.914], [-0.381, 6.684, 22.445], [8.365, 9.085, 24.455], [1.366, 10.521, 22.92], [4.865, 3.832, 24.444], [6.807, 6.767, 20.313], [9.468, 5.53, 18.347], [7.626, 7.501, 16.025], [8.411, 5.24, 20.78], [1.365, 1.394, 24.388], [8.366, 10.521, 22.921], [8.081, 4.108, 19.096], [1.37, 5.274, 22.921], [4.22, 0.796, 14.674], [8.363, 1.391, 24.394], [0.039, 0.288, 18.511], [6.007, 8.299, 19.474], [8.155, 9.493, 17.717], [4.982, 4.501, 18.96], [7.563, 6.815, 13.223], [7.781, 3.506, 17.11], [4.919, 5.748, 20.765], [9.84, 1.786, 15.818], [6.541, 3.522, 12.31], [1.985, 2.925, 13.257], [9.637, 0.022, 12.313], [1.706, 1.037, 13.556], [4.417, 7.008, 15.969], [1.597, 4.112, 17.574], [4.672, 9.703, 17.078]]}, "run_times": ["melt and quench of 2 cells with the learned potential PET-MAD, 64 runs (157 atoms): 2,923 to 5,324 s each on 4 vCPUs (AMD EPYC, Intel Xeon).", "r²SCAN relaxation, 126 runs (157 atoms): 111 to 1,093 s each on 16 vCPUs (AMD EPYC, Intel Xeon).", "HSE06 single point, 4 runs (157 atoms): 379 to 848 s each on 16 vCPUs (AMD EPYC, Intel Xeon)."]}